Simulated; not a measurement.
{"formula": "YScF6", "space_group": "Fm-3m", "property": "refractive index and optical absorption", "method": {"name": "r²SCAN by independent particles, moved to HSE06's gap, without excitons, local fields, phonons or spin–orbit coupling", "program": "dft", "known_error": "In our tests on 54 crystals with direct gaps over 1.2 eV, it missed the refractive index measured below the gap by 3% on average, while Abbe numbers were about a quarter too high, and absorption near the edge was often only half the measured."}, "notes": ["The onsets rest on HSE06's gap, which is too narrow in such halides, and leave out excitons, which lower a real edge and so take back part of that error. In our tests on five, that gap lay from 1.5 eV under the measured edge of absorption to 0.3 above it.", "The remaining notes are on the crystal's structure and ground state.", "The gap of a halide in r²SCAN is typically 25 to 35% too narrow, by our tests."], "structure": {"cell": {"a": 8.383}, "sites": [["Y", "4a", 0, 0, 0], ["Sc", "4b", 0.5, 0.5, 0.5], ["F", "24e", 0.2594, 0, 0]], "relaxed_in": "r²SCAN", "starting_structure": "a calculated one from the Alexandria database"}, "values": {"refractive_index_at_long_wavelengths": 1.38, "electronic_permittivity": 1.91, "refractive_index_at_589_nm": 1.39, "abbe_number": 86, "onset_of_direct_absorption_at_1_per_μm_eV": 9.69, "onset_above_band_gap_eV": 0.32, "onset_of_direct_absorption_at_10_per_μm_eV": 9.85, "direct_absorption_at_589_nm_per_μm": 0, "efficiency_of_an_ideal_solar_cell_0.5_μm_thick_by_direct_absorption_percent": 0.0}, "ground_state": {"method": "r²SCAN", "program": "dft", "energy_above_hull_meV_per_atom": 53, "magnetic_order": "none"}, "notes_on_the_results": {"notes": ["Every transition is moved up by 1.78 eV, which makes the least direct gap 9.37 eV, as in HSE06. That is also its band gap.", "The transition across r²SCAN's least direct gap, at Γ, is forbidden or nearly so: its Kane energy 2|p|²/m is under 0.01 eV. The first transition at that point whose mean Kane energy is 1 eV or more lies 0.49 eV higher.", "Direct absorption that is under 1 per μm, but can still matter in a thick piece, begins at the least direct gap of 9.37 eV.", "Up to 16 eV, the mean ε₂, smoothed, has peaks of 3.3 at 10.1 eV, 3.0 at 12.0 eV and 3.7 at 12.7 eV."]}, "run_times": {"this_property": ["HSE06 single point (8 atoms, 4×4×4 k-mesh): 10 s on 16 vCPUs (AMD EPYC).", "r²SCAN single point with independent-particle optics, 2 runs (8 atoms, 5×5×5 k-mesh): 6 s (1 k-point for the optics, 34 empty bands) and 23 s (47 empty bands) on 4 vCPUs (AMD EPYC).", "Together these used 4.6 vCPU-minutes."]}}